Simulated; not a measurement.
{"subject": "Segregation of H as an interstitial to the coincidence interface of Si-terminated CoSi2(111) with β-Si3N4(0001)", "series": ["Guests as interstitials at the coincidence interface of Si-terminated CoSi2(111) with β-Si3N4(0001), in which the guest changes", "H as an interstitial at the interfaces of CoSi2 (fluorite), in which the other material or the faces that meet changes"], "method": "Plane-wave PAW r²SCAN, at a cutoff of 510 eV, with no spin–orbit coupling, zero-point energy or entropy. The periodic cell has 116 sites and one guest for every 0.49 nm² of the interface, 7.5 Å from its images. Its size is fixed, and its second interface, whose atoms are held, is 15.3 Å away across the CoSi2. The learned potential PET-MAD proposed forms at the interface from 61 starts. r²SCAN relaxed 6 of those forms, mostly the likeliest to be lowest. The perfect crystal, in a cell of 96 sites, was searched likewise. Throughout, the perfect crystal included, the guest is an added atom. It may prefer another sort of site, which isn't compared here. A guest beside a vacancy wasn't tried, and a large one may lie lower there. Nor was it tried on the sites of the Si3N4 or inside that, where it may lie lower. Relaxations ran to 0.015 eV/Å, looser than the program's default, on 6 k-points with a Gaussian smearing of 0.25 eV. Each energy is a single point on 42 k-points, at a smearing of 0.15 eV, with a search for lower electronic states, extrapolated to no smearing. In those the program solves a few k-points and interpolates to the rest, which isn't its default, and the search's trials take a coarser mesh. The other cells' meshes are about as dense. The other methods are such single points on r²SCAN's lowest structures, scaled to their own volume of CoSi2: PBEsol (480 eV, lengths × 0.9993) and RPBE (480 eV, lengths × 1.0144). Neighbours are an element's atoms up to 1.25 times as far as its nearest. A segregation energy is a form's energy less that of the guest's lowest form in the perfect crystal, so a negative one means that the interface binds it. Whether the guest would dissolve or precipitate isn't tested.", "known_errors": "In our tests on 6 cases at interfaces, twice the area moved the lowest segregation energy by 0.04 eV on average (8% of the mean size, and at most 0.11 eV), and the change in the work of separation by 0.07 eV on average (8% of the mean size, and at most 0.18 eV). Harder searches on other potentials found a form over 0.05 eV lower, in the bulk or at the interface, in none of 20 random cases, and on the faces in 4 of 20. None of those tests had a compound wire or SiO2. An added guest in a conducting compound has many forms. ", "lab_check": "Too few measurements could be compared to pass or fail our segregation energies at interfaces. Against the only one, a loosely measured enthalpy at Al's interface with Al₂O₃, r²SCAN bound the guest too weakly, by 57% of the measured size.", "clean_interface": {"method": "r²SCAN", "surface_cells_of_wire_and_partner": [4, 1], "angle_between_their_shortest_lattice_vectors_deg": 0.0, "wire_strain_percent": 0, "partner_principal_strains_percent": [-1.2, -1.2], "wire_thickness_A": 15.3, "partner_thickness_A": 11.9, "wire_atoms_in_a_full_layer": 12, "wire_atoms_added_at_the_interface": 0, "wires_outer_layers": [{"atoms": 12, "spacing_from_the_partners_first_layer_A": 2.38}], "pairs_across_the_interface": {"Co-N": {"shortest_A": 2.93}, "Co-Si": {"shortest_A": 2.3, "within_2.84_A": {"pairs_per_nm2": 6.1, "mean_A": 2.3}}, "Si-N": {"shortest_A": 1.77, "within_2.18_A": {"pairs_per_nm2": 8.2, "mean_A": 1.8}}, "Si-Si": {"shortest_A": 2.6, "within_2.66_A": {"pairs_per_nm2": 6.1, "mean_A": 2.6}}}, "a_layer_of_the_wire": "It has 3 planes, over which its values are means. The outermost plane is 1.64 Å from the partner's first layer.", "work_of_separation_J_m2": 3.08, "work_of_parting_one_layer_within_the_wire_J_m2": 3.13, "found_by": "learned potentials' searches over translations and the number of the wire's formula units, with the lowest forms relaxed in r²SCAN. The orientation and termination were chosen, and the interface was kept sharp."}, "doubts": ["Some of these results are doubtful; see the notes after them."], "in_the_perfect_crystal": [{"form": "interstitial", "r²SCAN": {"nearest_site_of_the_clean_cell_A": 1.56, "guest_to_neighbours_A": {"Co": [1.45], "Si": [1.99, 1.99, 2.0, 2.0]}, "guest_Voronoi_volume_A3": 8.6, "largest_move_of_the_host_A": 0.11, "guest_Bader_charge_e": -0.3}}], "at_the_interface": [{"form": "interstitial, on the plane", "such_places_per_nm2": 2.04, "r²SCAN": {"nearest_site_of_the_clean_cell_A": 1.57, "guest_to_neighbours_A": {"Co": [1.48]}, "guest_Voronoi_volume_A3": 11.2, "largest_move_of_the_host_A": 0.09, "guest_Bader_charge_e": -0.2, "segregation_energy_eV": -1.54}}, {"form": "interstitial, 0.7 Å from the plane, towards the Si3N4", "such_places_per_nm2": 6.13, "r²SCAN": {"nearest_site_of_the_clean_cell_A": 1.17, "guest_to_neighbours_A": {"N": [1.02]}, "guest_Voronoi_volume_A3": 10.0, "largest_move_of_the_host_A": 0.16, "guest_Bader_charge_e": 0.38, "segregation_energy_eV": -0.39}}, {"form": "interstitial, 0.2 Å from the plane", "such_places_per_nm2": 6.13, "r²SCAN": {"nearest_site_of_the_clean_cell_A": 1.43, "guest_to_neighbours_A": {"Co": [1.54], "Si": [1.61, 1.85]}, "guest_Voronoi_volume_A3": 9.6, "largest_move_of_the_host_A": 0.2, "guest_Bader_charge_e": -0.7, "segregation_energy_eV": -0.36}}, {"form": "interstitial, 0.2 Å from the plane", "such_places_per_nm2": 6.13, "r²SCAN": {"nearest_site_of_the_clean_cell_A": 1.61, "guest_to_neighbours_A": {"Co": [1.48], "Si": [1.84, 1.87]}, "guest_Voronoi_volume_A3": 10.4, "largest_move_of_the_host_A": 0.21, "guest_Bader_charge_e": -0.38, "segregation_energy_eV": -0.33}}, {"form": "interstitial, 2.4 Å from the plane", "such_places_per_nm2": 6.13, "r²SCAN": {"nearest_site_of_the_clean_cell_A": 1.54, "guest_to_neighbours_A": {"Co": [1.46], "Si": [2.01, 2.03, 2.09, 2.09]}, "guest_Voronoi_volume_A3": 8.8, "largest_move_of_the_host_A": 0.12, "guest_Bader_charge_e": -0.25, "segregation_energy_eV": -0.12}}, {"form": "interstitial, 1.1 Å from the plane, towards the Si3N4", "such_places_per_nm2": 6.13, "r²SCAN": {"nearest_site_of_the_clean_cell_A": 1.36, "guest_to_neighbours_A": {"N": [1.03]}, "guest_Voronoi_volume_A3": 12.3, "largest_move_of_the_host_A": 0.33, "guest_Bader_charge_e": 0.38, "segregation_energy_eV": -0.09}}], "lowest_form": {"segregation_energy_eV": {"r²SCAN": -1.54, "PBEsol": -1.4, "RPBE": -1.31}, "agreement": "The methods agree on the sign. In r²SCAN, PBEsol and RPBE the interface binds the guest. They span 0.23 eV, or 15% of the largest."}, "cohesion": {"method": "The cell is parted between its two materials by 13 Å of vacuum, with a dipole correction, and relaxed. The change in the work of separation is the guest's energy on the faces less that in its lowest form at the interface (Rice and Wang's measure), so a positive one strengthens it and a negative one embrittles it. This is ideal brittle parting, with no plasticity, and it matters only as far as the guest gathers there. r²SCAN relaxed 5 of the potential's forms on the faces. The two materials stay joined at the cell's second interface.", "lab_check": "This sort missed its lab check, of the sign of a guest's effect on adhesion. With the guest in the lowest form that counted on either face, r²SCAN (in some cases r²SCAN+rVV10) had the right sign in 12 of 13 cases where it lowers a measured adhesion, and in 6 of 11 where it raises one (3 of 11 before we found values on oxides' faces unsound, and stopped counting them). With the guest kept on the wire's face those were 9 of 13 and 9 of 11. Most of the measurements are loose, and a bare face can be far more reactive than a real one.", "doubts": ["Some of these results are doubtful; see the notes after them."], "with_the_guest_on_the_face_of_the_wire": {"form": "added, 0.8 Å beyond the outermost plane of the face of CoSi2", "r²SCAN": {"guest_to_neighbours_A": {"Co": [1.59], "Si": [1.72]}, "largest_move_of_the_host_A": 0.1, "guest_Bader_charge_e": -0.45, "change_in_work_function_eV": -0.15, "segregation_energy_eV": -1.46}, "change_in_work_of_separation_eV_per_guest": {"r²SCAN": 0.08, "PBEsol": 0.1, "RPBE": 0.01}}, "with_the_guest_on_the_face_of_the_other_material": {"form": "added, 0.8 Å beyond the outermost plane of the face of Si3N4", "r²SCAN": {"guest_to_neighbours_A": {"N": [1.01]}, "largest_move_of_the_host_A": 1.36, "guest_Bader_charge_e": 0.41, "change_in_work_function_eV": -0.72}}, "notes_on_the_results": {"doubts": ["In r²SCAN, on the faces, the final single point has forces of up to 0.38 eV/Å, so the form may lie somewhat lower.", "So its faces are metastable, and the value of a guest that disturbs them is unsure by up to about 0.8 eV.", "The bare Si3N4 is rough and soft. "]}}, "structure": {"about": "The lowest form at the interface, relaxed in r²SCAN, in Å, from the guest outwards. The interface is normal to z.", "cell": [[7.517, 0.0, 0.0], [-3.759, 6.51, 0.0], [3.759, -2.17, 27.273]], "atoms": "H 0.00 0.00 0.00; Co -0.01 -0.01 -1.48; Si -0.20 2.14 -0.62; Si 1.95 -0.91 -0.62; Si -1.77 -1.24 -0.62; N 0.00 0.00 2.41; N 2.36 -0.31 0.99; N -0.92 2.20 0.99; N -1.45 -1.90 1.00; Si -0.16 1.69 2.43; Si 1.55 -0.71 2.43; Si -1.39 -0.99 2.43; Si 1.95 0.94 -2.27; Si -1.80 1.21 -2.27; Si -0.17 -2.17 -2.27; N 1.40 2.39 2.39; N 1.37 -2.41 2.39; N -2.78 0.01 2.39; Si 2.10 2.92 0.87; Si 1.48 -3.29 0.87; Si -3.59 0.36 0.87; Co 1.72 3.03 -1.40; Co 1.76 -3.02 -1.40; Co -3.50 -0.02 -1.40; Si 0.00 -0.01 -3.79; N -3.76 2.17 0.86; Si -3.76 2.17 -1.00; N 2.39 -0.25 3.87; N -0.98 2.19 3.87; N -1.41 -1.95 3.87; Si 3.75 -2.18 -2.15; Co 1.91 1.04 -4.52; Co -1.87 1.13 -4.52; Co -0.05 -2.19 -4.52; Si 2.19 2.85 3.85; Si -3.57 0.47 3.85; Si -3.72 -0.02 -3.74; Si 1.37 -3.33 3.85; Si -1.89 3.30 -3.74; N 0.00 0.00 5.34; Si -0.20 1.70 5.34; Si -1.37 -1.03 5.34; Si 1.57 -0.68 5.34; Si 0.02 2.16 -5.29; Si 1.85 -1.12 -5.29; Si -1.90 -1.07 -5.29; N -3.76 2.17 3.84; N 1.37 2.40 5.32; N -2.77 -0.02 5.32; N 1.40 -2.39 5.32; Co 3.75 -2.18 -4.51; Si -3.77 2.16 -5.30; Si 1.88 1.08 -6.82; Si -1.88 1.09 -6.82; Si -0.01 -2.18 -6.82; N 2.39 -0.24 6.80; N -0.99 2.18 6.80; N -1.40 -1.95 6.80; Si -5.68 3.22 -3.74; Si 1.37 -3.32 6.78; Si 3.96 0.47 6.78; Co 0.00 2.17 -7.59; Co 1.88 -1.09 -7.59; Co -1.88 -1.09 -7.59; N -3.76 2.17 6.77; Si 3.76 -2.17 -6.81; N 0.00 0.00 8.27; Si 0.00 0.00 -8.35; Si -1.38 -1.01 8.26; Si -0.19 1.70 8.26; Si 1.57 -0.69 8.26; N -2.78 -0.02 8.24; N 1.38 2.41 8.24; N 1.40 -2.40 8.24; Co -3.76 2.17 -7.60; Si -3.75 -0.01 -8.36; Si -1.88 3.26 -8.36; Si 5.94 -3.66 6.78; N -0.97 2.16 9.73; N -1.39 -1.92 9.73; N 2.36 -0.24 9.73; Si -1.86 -1.11 -9.88; Si -0.03 2.17 -9.88; Si 1.90 -1.06 -9.88; Si 1.39 -3.36 9.68; Si 3.92 0.48 9.68; Si -5.64 3.25 -8.36; N -3.76 2.17 9.68; Co 0.00 0.00 -10.66; Si -3.76 2.17 -9.89; N 0.00 0.00 11.24; Co -3.71 0.01 -10.67; Co -1.91 3.29 -10.67; Si -1.49 -1.05 11.24; Si -0.16 1.81 11.24; Si 1.65 -0.77 11.24; N 1.42 -2.46 11.12; Si -1.84 1.12 -11.43; Si 1.89 1.03 -11.43; Si -0.05 -2.16 -11.43; Si 5.97 -3.63 9.68; N 4.68 0.00 11.12; Si 3.76 -2.17 -11.34; Co -5.66 3.21 -10.66; N 5.18 -4.06 11.12; Si 0.00 0.00 -13.02; Si 0.00 0.00 13.10; Si 1.78 -3.08 12.74; Si 3.96 0.00 12.74; Si -3.59 0.00 -12.92; Si -1.97 3.40 -12.92; Co 2.03 -0.86 13.50; Co 3.76 -2.17 -13.60; Si 5.54 -3.43 12.74; Si -5.72 3.10 -12.92; Co 3.49 -4.32 13.50; Co 5.76 -1.33 13.50"}, "notes_on_the_results": {"doubts": ["This cell is only 7.5 Å wide, so its energies depend on the coverage. "]}, "run_times": ["relaxations with the learned potential PET-MAD, which propose the guest's sites, 4 runs (96 to 116 atoms): 74 to 361 s each on 16 vCPUs (AMD EPYC, Intel Xeon).", "r²SCAN relaxation, 17 runs (96 to 117 atoms): 70 to 559 s each on 8 vCPUs (AMD EPYC, Intel Xeon, Intel Xeon Platinum 8488C).", "r²SCAN single point, with a search for lower electronic states, in the DFT code, 9 runs (96 to 117 atoms): 477 to 1,055 s each on 8 vCPUs (AMD EPYC, Intel Xeon).", "PBEsol stresses of the perfect crystal, for its lattice, in the DFT code (3 atoms): 6 s on 16 vCPUs (AMD EPYC).", "PBEsol single point, with a search for lower electronic states, in the DFT code, 4 runs (96 to 117 atoms): 230 to 503 s each on 8 vCPUs (AMD EPYC, Intel Xeon).", "RPBE stresses of the perfect crystal, for its lattice, in the DFT code (3 atoms): 6 s on 16 vCPUs (AMD EPYC).", "RPBE single point, with a search for lower electronic states, in the DFT code, 4 runs (96 to 117 atoms): 225 to 508 s each on 8 vCPUs (AMD EPYC, Intel Xeon).", "r²SCAN single point, with a search for lower electronic states, in the DFT code (116 atoms): 40 s on one H200.", "r²SCAN single point, with a search for lower electronic states, in the DFT code (117 atoms): 56 s on one H100.", "r²SCAN single point, with a search for lower electronic states, in the DFT code, 2 runs (117 atoms): 528 to 602 s each on 16 vCPUs (AMD EPYC).", "PBEsol single point, with a search for lower electronic states, in the DFT code (117 atoms): 34 s on one H100.", "PBEsol single point, with a search for lower electronic states, in the DFT code, 3 runs (116 to 117 atoms): 20 to 27 s each on one H200.", "RPBE single point, with a search for lower electronic states, in the DFT code (117 atoms): 25 s on one H100.", "RPBE single point, with a search for lower electronic states, in the DFT code, 3 runs (116 to 117 atoms): 22 to 35 s each on one H200."]}